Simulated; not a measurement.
{"formula": "Tl2YGaI6", "space_group": "R3", "property": "relaxed structure and formation energy", "method": {"name": "r²SCAN+rVV10", "program": "our DFT code"}, "notes": ["A learned potential took the relaxation's first steps, and DFT finished it. No distortion of lower symmetry was looked for, except any that an order of spins or orbitals brings, so the crystal may be unstable against one.", "The values with spin–orbit coupling rest on a further run, with no atom moved. All the others leave it out. In our tests on six compounds, our DFT code and VASP differed by 0.01 eV per atom on average in the coupling's effect on the formation energy.", "The hull is built from a list of measured and predicted phases of these elements, in the same method. Most of those were relaxed by a learned potential and then loosely by DFT, which in a few left the potential's cell as it was.", "In our tests the cohesive energies of 22 transition metals missed by 0.4 eV per atom on average, and a compound carries its elements' errors in proportion.", "Without spin–orbit coupling, which lowers free atoms of Tl, Pb, Bi and Po, the cohesive energy is too high.", "A label such as Tl1 counts that element's sites, in the structure's order.", "Our list of phases has no other structure of this formula, so none was compared.", "The gap of a halide in r²SCAN+rVV10 is typically 25 to 35% too narrow, by our tests.", "With spin–orbit coupling a gap in r²SCAN+rVV10 is usually too narrow, so it needn't be nearer the real one than the gap without."], "structure": {"cell": {"a": 8.44, "c": 20.634}, "sites": [["Tl", "3a", 0, 0, 0], ["Tl", "3a", 0, 0, 0.4861], ["Y", "3a", 0, 0, 0.6996], ["Ga", "3a", 0, 0, 0.2054], ["I", "9b", 0.01, 0.405, 0.4469], ["I", "9b", 0.0682, 0.709, 0.2786]], "relaxed_in": "r²SCAN+rVV10", "before_relaxation": {"source": "a calculated one from the Alexandria database", "space_group": "R3", "cell": {"a": 8.503, "c": 21.778}, "sites": [["Tl", "3a", 0, 0, 0], ["Tl", "3a", 0, 0, 0.4915], ["Y", "3a", 0, 0, 0.6953], ["Ga", "3a", 0, 0, 0.201], ["I", "9b", 0.0112, 0.4041, 0.4395], ["I", "9b", 0.0702, 0.7102, 0.2768]]}}, "values": {"formation_energy_eV_per_atom": -0.96, "energy_above_hull_meV_per_atom": 77, "cohesive_energy_eV_per_atom": 3.04, "band_gap_eV": 2.69, "gap_is_direct": false, "least_direct_gap_eV": 2.84, "density_g_per_cm3": 5.2, "volume_Å3_per_atom": 42.43, "magnetic_order": "none", "formation_energy_with_spin_orbit_eV_per_atom": -0.914, "band_gap_with_spin_orbit_eV": 2.58, "least_direct_gap_with_spin_orbit_eV": 2.67, "dimensions_of_bonding": 3, "is_polar": true, "nearest_neighbours_Å": {"Y–I": 3.01, "Ga–I": 3.17, "Tl–I": 3.47}, "neighbours": {"Tl1": "6 I (3 at 3.47 and 3 at 3.54 Å)", "Tl2": "6 I (3 at 3.47 and 3 at 3.56 Å)", "Y": "6 I (3 at 3.01 and 3 at 3.03 Å) [YI₆ octahedron]", "Ga": "6 I (3 at 3.17 and 3 at 3.26 Å) [GaI₆ octahedron, angles 85 to 99°]", "I1": "1 Y at 3.01 Å, 1 Ga at 3.26 Å and 2 Tl at 3.47 and 3.54 Å", "I2": "1 Y at 3.03 Å, 1 Ga at 3.17 Å and 2 Tl at 3.47 and 3.56 Å"}, "lowest_mixture_of_other_formulas": [{"formula": "Tl2YI5", "space_group": "Pnma", "share_of_atoms": 0.6, "formation_energy_eV_per_atom": -1.189, "structure_is_from": "Alexandria"}, {"formula": "TlGaI3", "space_group": "P2_1/c", "share_of_atoms": 0.25, "formation_energy_eV_per_atom": -0.645, "structure_is_from": "Alexandria"}, {"formula": "YI3", "space_group": "R-3", "share_of_atoms": 0.1, "formation_energy_eV_per_atom": -1.624, "structure_is_from": "the Materials Project"}, {"formula": "Ga", "share_of_atoms": 0.05}], "energy_above_that_mixture_meV_per_atom": 77}, "notes_on_the_results": {"notes": ["Through its 6 I, Tl1 shares a face with 1 Ga, edges with 3 Y, and corners with 6 Tl (Tl–I–Tl 112 to 121°) and 3 Ga. Through its 6 I, Tl2 shares a face with 1 Y, edges with 3 Ga, and corners with 6 Tl (Tl–I–Tl 112 to 121°) and 3 Y. Through its 6 I, Y shares a face with 1 Tl, edges with 3 Tl, and corners with 3 Tl and 6 Ga. Through its 6 I, Ga shares a face with 1 Tl, edges with 3 Tl, and corners with 3 Tl and 6 Y.", "The formation energy is relative to hcp Tl, hcp Y (ferromagnetic in r²SCAN+rVV10, unlike the real metal; the moments lower that metal by about 40 meV per Y atom), α-Ga and solid I₂.", "No moments survive from a start with parallel spins.", "The band gap is indirect, from the zone-boundary point k = (0, 0, 1.5) to the zone-boundary point k = (0.5, 0, 0.5). The least direct gap lies at the zone-boundary point k = (0.5, 0, 0.5). Here k is in the reciprocal axes of the conventional cell."], "on_the_method": {"known_error": "On compounds with a large volume per atom in our tests, it missed measured formation enthalpies by 0.06 eV per atom and volumes by 1.7% on average. Its competing phases and elements may have used any of our builds. Put on one zero, their energies agreed within 0.13 meV per atom in nine of ten, but about one magnetic run in fifty ended in another state."}}, "run_times": {"relaxation_and_ground_state": ["The learned potential PET-MAD, first guess at the structure, which DFT may not use (10 atoms): 10 s on 4 vCPUs (Intel Xeon).", "Our DFT code, r²SCAN+rVV10 single point, 2 runs (10 atoms): 9 s (16 k-points) and 11 s (3×3×3 k-mesh, spin-polarised) on 4 vCPUs.", "Our DFT code, r²SCAN+rVV10 relaxation, 2 runs (10 atoms): 9 s (3×3×3 k-mesh, 6 steps) and 10 s (98 k-points, 2 steps) on 16 vCPUs (Intel Xeon).", "Our DFT code, r²SCAN+rVV10 single point with band energies, 2 runs (10 atoms, 3×3×3 k-mesh): 6 s (bands at 44 k-points) and 11 s (bands at 34 k-points) on 16 vCPUs.", "Our DFT code, r²SCAN+rVV10 single point with band energies (10 atoms, 3×3×3 k-mesh, bands at 22 k-points): 19 s on 4 vCPUs (AMD EPYC).", "Our DFT code, r²SCAN+rVV10+SOC single point with band energies, 2 runs (10 atoms, 16 k-points): 16 s (bands at 9 k-points) and 16 s (with a search for the band edges over many further k-points) on 16 vCPUs (Intel Xeon).", "Together these used 21 vCPU-minutes."]}}